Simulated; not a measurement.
{"formula": "NaBiW2O8", "space_group": "I-4", "property": "spin–orbit splittings at the band edges", "method": {"name": "r²SCAN with spin–orbit coupling", "program": "dft", "known_error": "In our tests on 11 semiconductors with no atom heavier than tellurium, r²SCAN's split-off energies were typically 5% under the measured ones (in Carrier and Wei, arXiv:cond-mat/0403409), while its gaps are usually too narrow, and its spin splittings have had only one test against measurement (Sakano et al., arXiv:1205.3005)."}, "notes": ["The bands, and so the gap, were made self-consistent with spin–orbit coupling, with no atom moved.", "Coordinates of k are in the reciprocal axes of the conventional cell.", "The remaining notes are on the crystal's structure and ground state.", "With spin–orbit coupling a gap in r²SCAN is usually too narrow, so it needn't be nearer the real one than the gap without."], "structure": {"cell": {"a": 5.277, "c": 11.406}, "sites": [["Na", "2a", 0, 0, 0], ["Bi", "2c", 0, 0.5, 0.25], ["W", "2b", 0, 0, 0.5], ["W", "2d", 0, 0.5, 0.75], ["O", "8g", 0.1497, 0.238, 0.4123], ["O", "8g", 0.1572, 0.7395, 0.834]], "relaxed_in": "r²SCAN", "starting_structure": "a calculated one from the Materials Project"}, "values": {"r²SCAN_gap_without_the_coupling_eV": 3.44, "r²SCAN_gap_with_the_coupling_eV": 2.92, "valence_top_at": "zone-boundary point k = (0.5, 0.5, 0.5)", "conduction_bottom_at": "near k = (0.44, 0.06, 0)", "valence_spin_splitting_meV": 53, "conduction_spin_splitting_meV": 240}, "measured": ["Measured on NaBi(WO4)2 (alloy, I41/a): band gap 3.47 eV (optical absorption).", "Measured on NaBi(WO4)2 (alloy, I41/a): band gap 3.6 eV (10 K, optical transmission)."], "ground_state": {"method": "r²SCAN", "program": "dft", "energy_above_hull_meV_per_atom": 0, "magnetic_order": "none"}, "notes_on_the_results": {"notes": ["Without the coupling, neither edge is a threefold level that lies clear of the other bands, so no split-off energy is given.", "Spins at the valence edge: the band's two branches lie 53 meV apart, with their spins along [0 0 1]. The edge is a valley away from the k-points at which time reversal makes them meet, so it has no linear coefficient. Of such points the band comes nearest to the edge at the zone-boundary point k = (0.5, 0.5, 0), 36 meV lower, near which its branches part by 2αk, with α of 0.17 eV Å across [2 1 0] and 0.07 along it.", "Spins at the conduction edge: the band's two branches lie 241 meV apart. The edge is a valley away from the k-points at which time reversal makes them meet, so it has no linear coefficient. Of such points the band comes nearest to the edge at the zone-boundary point k = (0.5, 0, 0.5), 118 meV higher, near which its branches part by 2αk, with α of 0.61 eV Å roughly along [2 −1 1], 0.27 roughly along [3 0 −1], and 0.08 at right angles to both.", "The remaining notes are on the crystal's structure and ground state.", "Without spin–orbit coupling, a wide gap in r²SCAN of an oxide of Bi is typically within about 10% of the measured edge of absorption."]}, "run_times": {"this_property": ["r²SCAN+SOC single point with band energies (12 atoms, 75 k-points, with a search for the band edges over many further k-points): 21 s on 16 vCPUs (Intel Xeon)."]}}